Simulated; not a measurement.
{"formula": "FrGa(SeO4)2", "space_group": "C2/m", "property": "refractive index and optical absorption", "method": {"name": "r²SCAN by independent particles, moved to HSE06's gap, without excitons, local fields, phonons or spin–orbit coupling", "program": "dft", "known_error": "In our tests on 54 crystals with direct gaps over 1.2 eV, it missed the refractive index measured below the gap by 3% on average, while Abbe numbers were about a quarter too high, and absorption near the edge was often only half the measured."}, "notes": ["The remaining notes are on the crystal's structure and ground state.", "Nearly all the compounds of Fr from which the hull is built are copies of like elements' compounds, so a missing competing phase is likelier than usual.", "The gap in r²SCAN is typically 20 to 30% too narrow, by our tests."], "values": {"refractive_index_at_long_wavelengths": 1.69, "electronic_permittivity": 2.85, "refractive_index_at_589_nm": 1.71, "refractive_index_at_589_nm_by_polarisation": {"along a": 1.7, "along b": 1.7, "perpendicular to the ab plane": 1.73}, "birefringence_at_long_wavelengths": 0.026, "birefringence_at_589_nm": 0.026, "abbe_number": 51, "onset_of_direct_absorption_at_1_per_μm_eV": 5.52, "onset_above_band_gap_eV": 0.51, "onset_of_direct_absorption_at_10_per_μm_eV": 6.35, "direct_absorption_at_589_nm_per_μm": 0, "efficiency_of_an_ideal_solar_cell_0.5_μm_thick_by_direct_absorption_percent": 0.0}, "structure": {"cell": {"a": 8.331, "b": 5.395, "c": 8.989, "beta": 96.88}, "sites": [["Fr", "2a", 0, 0, 0], ["Ga", "2c", 0, 0, 0.5], ["Se", "4i", 0.3784, 0, 0.6731], ["O", "4i", 0.235, 0, 0.5301], ["O", "4i", 0.3195, 0, 0.8379], ["O", "8j", 0.0048, 0.253, 0.3407]], "relaxed_in": "r²SCAN", "starting_structure": "a guess, made by putting other elements into another crystal's structure, with its cell estimated from like compounds, by learned potentials and a fit to DFT's volumes"}, "ground_state": {"method": "r²SCAN", "program": "dft", "energy_above_hull_meV_per_atom": 0, "magnetic_order": "none"}, "notes_on_the_results": {"notes": ["Every transition is moved up by 1.29 eV, which makes the least direct gap 5.10 eV, as in HSE06. The band gap in HSE06 is 5.01 eV, and without phonons nothing is absorbed between the two.", "The transition across r²SCAN's least direct gap, at Γ, is forbidden or nearly so: its Kane energy 2|p|²/m is under 0.01 eV. The first transition at that point whose mean Kane energy is 1 eV or more lies 1.07 eV higher.", "Direct absorption that is under 1 per μm, but can still matter in a thick piece, begins at the least direct gap of 5.10 eV.", "Some polarisation reaches 1 per μm at 5.40 eV, and at 6.16 eV all of them do, a spread of 0.76 eV. The first polarisation lies along b and the last at 48° from a, 90° apart.", "Up to 12 eV, the mean ε₂, smoothed by 0.1 eV, has peaks of 2.0 at 7.6 eV, 2.2 at 8.3 eV, 3.1 at 10.2 eV and 2.9 at 11.4 eV.", "The onsets share the error of HSE06's gap. In our tests on crystals other than halides to which it gave 4 to 6 eV, HSE06 missed 14 measured band gaps by 0.4 eV on average, nearly always too narrow, and 28 edges of absorption by as much, either way."]}, "run_times": {"this_property": ["HSE06 single point with band energies (12 atoms, 30 k-points, bands at 4 k-points): 23 s on 16 vCPUs (Intel Xeon).", "r²SCAN single point with independent-particle optics, 2 runs (12 atoms, 96 k-points): 12 s (1 k-point for the optics, 23 empty bands) and 2.9 min (42 empty bands, k·p interpolation between the k-points) on 4 vCPUs.", "Together these used 18 vCPU-minutes."]}}